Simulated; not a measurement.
{"formula": "LaIn2", "space_group": "Imma", "property": "magnetic ordering temperature, exchange couplings and magnons", "method": {"name": "r²SCAN linear response, with a classical Monte Carlo", "program": "The DFT code and UppASD 6.0.2"}, "notes": ["The spins are turned slightly, with all the electrons free to relax, and the energy is mapped on E = −Σ J e·e over pairs of unit vectors, so a positive J favours parallel spins.", "The Curie–Weiss temperature is much rougher than an ordering temperature, and can have the wrong sign where couplings compete.", "A coupling's neighbours are the number of such pairs that an atom of its first site has, on average."], "caution": "Some of these results are doubtful; see the notes after them.", "values": {"curie_temperature_K": 96, "mean_field_temperature_K": 133, "curie_weiss_temperature_K": 133, "model_keeps_the_order": true, "magnon_bandwidth_meV": 287, "spin_wave_stiffness_meV_Å2": 502, "exchange_stiffness_pJ_per_m": 0.91, "mean_spins_with_what_they_induce_μB": {"La": 0.39}, "chief_couplings": [{"pair": "La–La", "distance_Å": 4.03, "neighbours": 2, "J_meV": 6.64}, {"pair": "La–La", "distance_Å": 4.24, "neighbours": 2, "J_meV": 5.31}, {"pair": "La–La", "distance_Å": 4.78, "neighbours": 2, "J_meV": 1.17}, {"pair": "La–La", "distance_Å": 6.19, "neighbours": 2, "J_meV": 0.47}, {"pair": "La–La", "distance_Å": 6.25, "neighbours": 4, "J_meV": 1.04}, {"pair": "La–La", "distance_Å": 6.48, "neighbours": 8, "J_meV": 0.74}, {"pair": "La–La", "distance_Å": 9.0, "neighbours": 2, "J_meV": -0.67}]}, "structure": {"cell": {"a": 4.778, "b": 7.749, "c": 9.223}, "sites": [["La", "4e", 0, 0.25, 0.0598], ["In", "8h", 0, 0.0536, 0.6598]], "relaxed_in": "r²SCAN", "starting_structure": "a calculated one from the Materials Project"}, "ground_state": {"method": "r²SCAN", "program": "dft", "energy_above_hull_meV_per_atom": 0, "magnetic_order": "ferromagnetic"}, "notes_on_the_results": {"notes": ["No d or f shell in it has a moment of over 0.25 μB, so the model takes the atoms with the largest moments for its spins. Such moments needn't act as rigid spins, so its temperatures may be far off.", "In this calculation it is a metal.", "All of one atom's couplings add up to: La +34.3 meV. The model fades them out between 12 and 24 Å, and each sum is of the faded ones, though the chief couplings are given whole.", "In the model this order is stable against every small turn, so no spiral, canting or other order lies lower.", "Moments this small change their size as they turn, which the model leaves out, so the temperatures may be wrong by a factor of two or more.", "The magnons are from linear spin-wave theory without anisotropy. Their stiffness is the geometric mean of three principal values that run from 450 to 570 meV Å². The higher magnons would be broadened by the electrons' spin flips. The model holds these small moments at a fixed size, so its magnons may be far off.", "The response is on a k-mesh of 768 points, with a smearing of 0.1 eV.", "A metal's distant couplings converge slowly. In our test on 142 metals of up to 16 atoms, by the force theorem, a k-mesh 1.5 times as fine, with the couplings faded out by 36 Å, changed the mean-field temperature by a median 1%. It changed those stiffnesses and magnon speeds that we would give as values by a median 3%, and one in ten by over 14%, and it reversed the order's stability against small turns in 9 of the metals.", "The remaining notes are on the crystal's structure and ground state.", "Learned potentials relaxed some other structures of this formula and put them higher, and DFT didn't calculate them, so one may still be lower.", "DFT often gives a metal weak moments that the real one lacks, so this one's may not be real."]}, "run_times": {"this_property": ["r²SCAN single point (6 atoms, 96 k-points, spin-polarised, light settings): 19 s on 4 vCPUs (Intel Xeon).", "r²SCAN single point with exchange couplings (6 atoms, 768 k-points, spin-polarised): 6.2 min on 8 vCPUs (Intel Xeon).", "UppASD, classical Heisenberg Monte Carlo temperature scan with the model's ground state and spin waves (2 spins and 678 couplings per cell, supercells of some thousands of spins): 5.3 min on 2 vCPUs (AMD EPYC).", "Together these used 62 vCPU-minutes."]}}